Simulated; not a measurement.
{"defect": "Hf in place of Mo", "place": "3.0 Å into the monolayer MoS₂ from interface 2, monolayer MoS₂ over amorphous HfO₂", "stack": "amorphous HfO₂ on monolayer MoS₂", "series": ["Hf on the Mo site of MoS₂ in a stack of amorphous HfO₂ on monolayer MoS₂, by its depth at interface 2, monolayer MoS₂ over amorphous HfO₂"], "model": "The clean cell has 198 atoms and is 12.7 × 11.0 Å in the plane. It repeats 6 Å of monolayer MoS₂ and 13 Å of amorphous HfO₂, with no vacuum. The periodic stack alternates unstrained monolayer MoS₂ with amorphous HfO₂, whose outermost O atoms are 11 Å apart, across van der Waals gaps. One S atom has a weak bond of 2.9 Å to an exposed Hf. The oxide's faces have 2.9 hydroxyl groups per nm². The oxide was melted and quenched alone, between flat walls, on the learned potential NEP89, and then annealed on the learned potential PET-MAD, while a restraint kept the film from polarising along the normal. This one was chosen from 8 that r²SCAN+rVV10 relaxed, by their energies, gaps, built-in fields and odd coordinations. r²SCAN+rVV10 aged it by keeping whichever of 252 local disturbances lowered it without ordering the glass further, and relaxed its atoms and its period. It is one model of many possible local structures.", "method": "Plane-wave PAW DFT in our DFT code, with waves that fade out about a cutoff of 510 eV and end at 561, the one k-point (¼, ¼, ¼) and 0.01 eV of Gaussian smearing. The meta-GGA r²SCAN and the screened hybrid HSE06 each relaxed all the atoms, at a fixed lattice. In this stack r²SCAN has rVV10 and HSE06 has D3(BJ), and the others have no dispersion. In the model that corrects for periodic images, the sheet has its bulk crystal's permittivities over one layer's spacing, and a further 0.6 Å of vacuum, with smoothed edges, parts it from the insulator on each side. That width was fitted to the far atoms' potentials in 58 charged states of such stacks with glasses, and in five with h-BN. The learned potential PET-MAD, which knows no charge, relaxed 40 starts near this site and proposed 4 forms. Rough neutral single points, and then the relaxed states' orbitals, suggested which charges could be stable with the Fermi level between about -0.2 and 2.4 eV on HSE06's scale below. No charge past ±4 was tried, nor past ±2 in a cell that differs from the clean one only by an O atom or an added H. r²SCAN relaxed the likeliest forms, and some that were built by rule, with the charge +4, +3, +2, +1, 0, −1, −2, −3 or −4. In each charge that it held, it also relaxed any new form among the lowest two that another learned potential found from those forms and 32 or more distortions. That search had two rounds, whose starts and forms are counted together, repeats included. The second had more and other distortions, and handed up to twice as many forms to r²SCAN. HSE06 relaxed the lowest of them and further starts, with the charge +2, +1, 0, −1 or −2. Each charge's lowest state was then solved again, in every functional, with a free spin and a search for lower electronic states. A charge counts only if it stays at the defect. Its periodic images are removed by this study's own solution of Komsa and Pasquarello's model, with a Gaussian charge and a fitted dipole between layers of calculated permittivity, lined up at the far atoms. As a check, HSE06 relaxed each state again in a cell of twice the area, without that search. A layer's band edges are calculated apart, in the same functional on a k-mesh, and lined up by the potential at its inner atoms. They are the bulk material's, and lack a thin layer's confinement, though a monolayer's are those of the lone sheet. A crystal's have r²SCAN's shift from spin–orbit coupling, which nothing else has, and a glass's lie in the tails of its bands. No energy has vibrations or temperature.", "known_errors": "Against 10 measured levels of dangling bonds at Si and SiC under SiO₂, HSE06 was 0.58 eV off on average (28% of the gap). That failed our check, as it did no better between like cases than predicting no change. On Si its +1/0 levels were on average 0.31 eV too low (28%), and its 0/−1 levels 0.13 eV too high (12%). On SiC those of a C adatom over a second-layer C, which may not be the measured centre, were 2.01 eV too high (62%). Against 46 measured levels of main-group defects in bulk crystals, placed in the middle of such stacks' channels, HSE06 gave a value for 43, and was 0.13 eV off on average (7% of the gap). That missed our marks, but beat predicting no change between like cases. Against 24 measured levels of transition metals placed likewise, HSE06 was 0.18 eV off on average (13% of the gap). That passed our check. Against 9 measured levels in insulators, which are less surely assigned, HSE06 gave a value for 7, and was 0.54 eV off on average (8% of the insulator's calculated gap), mostly too low. That missed our marks, but beat predicting no change between like cases. Against 36 measured valence offsets at insulators, HSE06 was 0.73 eV off on average (36% of their size), mostly too low. That missed our marks, but beat predicting no change between like cases. HSE06's isotropic hyperfine couplings were a median of 22% from 9 measured ones. That missed our marks, but beat predicting no change between like cases. A 4×4 k-mesh moved r²SCAN's formation energies of seven defects by up to 0.03 eV (about 1%) in a stack on Si that is 12 Å wide, and a Si vacancy's by 0.18 eV (about 5%) in one of 11 Å. The search for forms had one round unless the method says two, and it can miss a lower one, above all in a glass. After one round, a harder search put some charge over 0.1 eV lower in r²SCAN in 18 of 70 random defects, by 0.55 eV on average (19% of those formation energies) and up to 1.3. After two, a third round did so in 8 of 50 others, by 0.47 eV on average (23% of those formation energies) and up to 1.0. A state with fewer than two unpaired electrons had our DFT code's light search for lower electronic states, and its standard one lowered none of 180 such states. In 139 defects, VASP's r²SCAN levels on the same structures differed by 0.02 eV on average (0.8% of the first layer's HSE06 gap).", "notes": ["HSE06's charge 0 has opposed spins, and is a broken-symmetry state."], "conventions": "Edges, levels and orbitals count from each functional's own valence edge of monolayer MoS₂, where that layer comes nearest to the defect. A formation energy has the Fermi level there, and exchanges atoms with hcp Hf and bcc Mo. A solid element has its r²SCAN structure, a dense k-mesh, and no spin unless it's Cr, Mn, Fe, Co or Ni. A hybrid's energy for a metal is a doubtful zero, as the program often warned there of an unstable state, and its search lowered Co and Ni by 0.1 to 0.3 eV an atom. Atoms keep their numbers in the clean stack. The near atoms' places count from the defect's centre, with z across the layers. Each is at its periodic image nearest that, so a bond may cross the cell's edge. An IAO charge is an atom's charge in our DFT code's intrinsic atomic orbitals. A distortion leaves out any shift of the whole sheet against the film.", "the_site_in_the_clean_stack_in_HSE06": {"atoms": [{"atom": "Mo26", "bonds_angstrom": ["S 2.370", "S 2.387", "S 2.389", "S 2.394", "S 2.395", "S 2.396"], "iao_charge": 0.41}]}, "band_edges_eV": {"HSE06": {"monolayer MoS₂": {"valence": 0.0, "conduction": 2.12}, "amorphous HfO₂": {"valence": -0.92, "conduction": 4.64}}, "HISS": {"monolayer MoS₂": {"valence": 0.0, "conduction": 2.14}, "amorphous HfO₂": {"valence": -1.34, "conduction": 5.02}}, "TASK": {"monolayer MoS₂": {"valence": 0.0, "conduction": 1.76}, "amorphous HfO₂": {"valence": -0.42, "conduction": 4.9}}, "r²SCAN": {"monolayer MoS₂": {"valence": 0.0, "conduction": 1.73}, "amorphous HfO₂": {"valence": -0.51, "conduction": 3.91}}}, "lowest held charges as the Fermi level rises through the gap of monolayer MoS₂": {"HSE06": ["+1", "0", "−1", "−2"], "HISS": ["+1", "0", "−1", "−2"], "TASK": ["+1", "0", "−1", "−2"], "r²SCAN": ["0", "−1", "−2"]}, "charge_transition_levels": [{"charges": "+1/0", "eV": {"HSE06": 0.15, "HISS": 0.18, "TASK": 0.11, "r²SCAN": 0.0}, "against monolayer MoS₂": {"in the gap": ["HSE06", "HISS", "TASK", "r²SCAN"]}, "in_HSE06": {"both_charges_can_be_the_lowest": true, "mass_weighted_distortion_angstrom_root_u": 1.1, "from the edges of monolayer MoS₂, eV": {"over_valence": 0.15, "under_conduction": 1.97}, "from the edges of amorphous HfO₂, eV": {"over_valence": 1.06, "under_conduction": 4.49}, "at the fixed atoms of charge +1": {"vertical_level_eV": 0.3, "relaxation_energy_eV": 0.15}, "at the fixed atoms of charge 0": {"vertical_level_eV": -0.05, "relaxation_energy_eV": 0.2}, "eV in a cell of twice the area": 0.15}}, {"charges": "0/−1", "eV": {"HSE06": 0.68, "HISS": 0.71, "TASK": 0.66, "r²SCAN": 0.49}, "against monolayer MoS₂": {"in the gap": ["HSE06", "HISS", "TASK", "r²SCAN"]}, "in_HSE06": {"both_charges_can_be_the_lowest": true, "mass_weighted_distortion_angstrom_root_u": 1.1, "from the edges of monolayer MoS₂, eV": {"over_valence": 0.68, "under_conduction": 1.44}, "from the edges of amorphous HfO₂, eV": {"over_valence": 1.59, "under_conduction": 3.96}, "at the fixed atoms of charge 0": {"vertical_level_eV": 0.85, "relaxation_energy_eV": 0.18}, "at the fixed atoms of charge −1": {"vertical_level_eV": 0.52, "relaxation_energy_eV": 0.15}, "eV in a cell of twice the area": 0.67}}, {"charges": "−1/−2", "eV": {"HSE06": 1.16, "HISS": 1.21, "TASK": 1.15, "r²SCAN": 0.93}, "against monolayer MoS₂": {"in the gap": ["HSE06", "HISS", "TASK", "r²SCAN"]}, "in_HSE06": {"both_charges_can_be_the_lowest": true, "mass_weighted_distortion_angstrom_root_u": 1.3, "from the edges of monolayer MoS₂, eV": {"over_valence": 1.16, "under_conduction": 0.96}, "from the edges of amorphous HfO₂, eV": {"over_valence": 2.08, "under_conduction": 3.48}, "at the fixed atoms of charge −1": {"vertical_level_eV": 1.38, "relaxation_energy_eV": 0.21}, "at the fixed atoms of charge −2": {"vertical_level_eV": 1.0, "relaxation_energy_eV": 0.16}, "eV in a cell of twice the area": 1.12}}], "U = E(q+1) + E(q−1) − 2E(q), in eV, by q": {"0": {"HSE06": 0.53, "HISS": 0.53, "TASK": 0.55, "r²SCAN": 0.5}, "−1": {"HSE06": 0.49, "HISS": 0.5, "TASK": 0.49, "r²SCAN": 0.44}}, "charge_states": [{"charge": "+1", "formation_energy_eV": {"HSE06": -0.69, "HISS": -0.67, "r²SCAN": -0.38}, "in_HSE06": {"net_spin_moment_mu_B": 1, "atoms": [{"atom": "Hf199", "bonds_angstrom": {"S15": 2.48, "S28": 2.493, "S14": 2.493, "S27": 2.5, "S13": 2.506, "S16": 2.516}, "iao_charge": 0.47}, {"atom": "Mo23", "bonds_angstrom": {"S11": 2.363, "S10": 2.37, "S13": 2.382, "S14": 2.401, "S25": 2.404, "S24": 2.418}, "iao_charge": 0.48, "iao_charge_in_the_clean_stack": 0.41}, {"atom": "Mo38", "bonds_angstrom": {"S40": 2.357, "S39": 2.366, "S27": 2.393, "S25": 2.398, "S24": 2.405, "S28": 2.407}, "iao_charge": 0.48, "iao_charge_in_the_clean_stack": 0.41}, {"atom": "Mo1", "bonds_angstrom": {"S15": 2.366, "S31": 2.37, "S30": 2.39, "S16": 2.393, "S2": 2.407, "S3": 2.409}, "iao_charge": 0.46, "iao_charge_in_the_clean_stack": 0.41}, {"atom": "Mo6", "bonds_angstrom": {"S7": 2.369, "S8": 2.372, "S2": 2.395, "S3": 2.398, "S27": 2.4, "S28": 2.411}, "iao_charge": 0.48, "iao_charge_in_the_clean_stack": 0.41}], "new_bonds_angstrom": {"S13–Hf199": 2.51, "S14–Hf199": 2.49, "S15–Hf199": 2.48, "S16–Hf199": 2.52, "S27–Hf199": 2.5, "S28–Hf199": 2.49}, "largest_move_of_a_host_atom_angstrom": {"within 5 Å": 0.21, "beyond": 0.16}, "hirshfeld_spins": {"Mo23": 0.35, "Mo38": 0.32, "Mo1": 0.3, "Mo6": 0.29}, "hyperfine_couplings_MHz": [{"atom": "Mo23", "isotope": "Mo-95", "isotropic": 31.8, "principal_values": [17.9, 30.0, 47.4]}, {"atom": "Mo1", "isotope": "Mo-95", "isotropic": 28.6, "principal_values": [15.2, 27.7, 43.0]}, {"atom": "Mo38", "isotope": "Mo-95", "isotropic": 25.8, "principal_values": [9.2, 26.6, 41.6]}, {"atom": "Mo6", "isotope": "Mo-95", "isotropic": 24.5, "principal_values": [11.5, 22.3, 39.9]}], "localised_orbitals": [{"eV": 0.26, "spin": "down", "filling": 0.0, "share_on_the_near_atoms": 0.73, "largest_shares": {"Mo6": 0.14, "Mo38": 0.12, "Mo1": 0.1, "Mo23": 0.09}}, {"eV": 0.34, "spin": "up", "filling": 0.0, "share_on_the_near_atoms": 0.73, "largest_shares": {"Mo12": 0.17, "Mo48": 0.17, "Hf199": 0.09, "Mo6": 0.04}}, {"eV": 0.57, "spin": "down", "filling": 0.0, "share_on_the_near_atoms": 0.79, "largest_shares": {"Mo23": 0.13, "Mo38": 0.11, "Mo1": 0.11, "Hf199": 0.1}}], "included_correction_for_periodic_images_eV": 0.05, "near_atoms_angstrom": {"Hf199": [0.02, 0.0, 0.0], "S15": [-1.68, 0.95, 1.53], "S14": [0.01, -1.97, -1.53], "S13": [0.0, -1.94, 1.58], "S28": [1.71, 1.0, -1.53], "S16": [-1.68, 1.0, -1.57], "S27": [1.68, 0.97, 1.59], "Mo48": [-3.22, 0.03, -0.01], "Mo1": [-1.66, 2.78, 0.03], "Mo12": [-1.6, -2.82, 0.03], "Mo23": [1.59, -2.84, 0.05], "Mo38": [3.26, 0.05, 0.04], "Mo6": [1.66, 2.82, 0.05], "S25": [3.15, -1.8, -1.47], "S3": [0.01, 3.64, -1.48], "S2": [-0.01, 3.62, 1.57], "S24": [3.17, -1.81, 1.56], "S40": [4.79, 0.96, -1.51], "S11": [1.59, -4.64, -1.48], "S8": [3.21, 3.71, -1.51], "S31": [-3.21, 3.71, -1.49], "S30": [-3.23, 3.69, 1.59], "S10": [1.6, -4.63, 1.6], "S39": [4.81, 0.95, 1.6], "S7": [3.22, 3.7, 1.6]}}, "change of HSE06's formation energy in a cell of twice the area, eV": -0.05, "higher_forms_without_the_electronic_search": {"r²SCAN": [{"eV_higher": 0.05, "net_spin_moment_mu_B": 1, "new_bonds_angstrom": {"S13–Hf199": 2.51, "S14–Hf199": 2.49, "S15–Hf199": 2.47, "S16–Hf199": 2.52, "S27–Hf199": 2.5, "S28–Hf199": 2.49}}]}}, {"charge": "0", "formation_energy_eV": {"HSE06": -0.54, "HISS": -0.49, "r²SCAN": -0.38}, "in_HSE06": {"net_spin_moment_mu_B": 0, "atoms": [{"atom": "Hf199", "bonds_angstrom": {"S15": 2.476, "S14": 2.49, "S13": 2.496, "S28": 2.496, "S27": 2.498, "S16": 2.519}, "iao_charge": 0.42}], "new_bonds_angstrom": {"S13–Hf199": 2.5, "S14–Hf199": 2.49, "S15–Hf199": 2.48, "S16–Hf199": 2.52, "S27–Hf199": 2.5, "S28–Hf199": 2.5}, "largest_move_of_a_host_atom_angstrom": {"within 5 Å": 0.24, "beyond": 0.16}, "hirshfeld_spins": {"Mo38": -0.24, "Mo6": 0.23, "Mo23": -0.16, "Mo1": 0.14}, "localised_orbitals": [{"eV": 0.76, "spin": "up", "filling": 0.0, "share_on_the_near_atoms": 0.79, "largest_shares": {"Mo38": 0.14, "Mo23": 0.14, "Hf199": 0.09, "Mo48": 0.06}}, {"eV": 0.79, "spin": "down", "filling": 0.0, "share_on_the_near_atoms": 0.78, "largest_shares": {"Mo6": 0.15, "Mo1": 0.14, "Hf199": 0.09, "Mo12": 0.07}}], "included_correction_for_periodic_images_eV": 0.0, "near_atoms_angstrom": {"Hf199": [0.0, 0.0, 0.0], "S15": [-1.7, 0.96, 1.52], "S14": [-0.01, -1.96, -1.53], "S13": [-0.01, -1.94, 1.57], "S28": [1.69, 1.01, -1.53], "S27": [1.67, 0.99, 1.57], "S16": [-1.7, 1.01, -1.56], "Mo38": [3.22, 0.05, 0.03], "Mo23": [1.59, -2.81, 0.03], "Mo48": [-3.23, 0.04, -0.01], "Mo12": [-1.61, -2.8, 0.02], "Mo6": [1.63, 2.8, 0.04], "Mo1": [-1.66, 2.79, 0.03], "S25": [3.14, -1.8, -1.48], "S3": [-0.01, 3.65, -1.49], "S2": [-0.02, 3.63, 1.57], "S24": [3.16, -1.81, 1.55]}}, "change of HSE06's formation energy in a cell of twice the area, eV": -0.05, "higher_forms_without_the_electronic_search": {"HSE06": [{"eV_higher": 0.07, "net_spin_moment_mu_B": 2, "new_bonds_angstrom": {"S13–Hf199": 2.5, "S14–Hf199": 2.49, "S15–Hf199": 2.47, "S16–Hf199": 2.5, "S27–Hf199": 2.51, "S28–Hf199": 2.5}}], "r²SCAN": [{"eV_higher": 0.1, "net_spin_moment_mu_B": 2, "new_bonds_angstrom": {"S13–Hf199": 2.5, "S14–Hf199": 2.49, "S15–Hf199": 2.47, "S16–Hf199": 2.51, "S27–Hf199": 2.51, "S28–Hf199": 2.5}}]}}, {"charge": "−1", "formation_energy_eV": {"HSE06": 0.14, "HISS": 0.22, "r²SCAN": 0.12}, "in_HSE06": {"net_spin_moment_mu_B": 1, "atoms": [{"atom": "Hf199", "bonds_angstrom": {"S15": 2.478, "S14": 2.481, "S13": 2.489, "S28": 2.496, "S27": 2.503, "S16": 2.514}, "iao_charge": 0.37}], "new_bonds_angstrom": {"S13–Hf199": 2.49, "S14–Hf199": 2.48, "S15–Hf199": 2.48, "S16–Hf199": 2.51, "S27–Hf199": 2.5, "S28–Hf199": 2.5}, "largest_move_of_a_host_atom_angstrom": {"within 5 Å": 0.24, "beyond": 0.19}, "hirshfeld_spins": {"Mo6": 0.2, "Mo1": 0.2, "Mo12": 0.11, "Hf199": 0.1}, "hyperfine_couplings_MHz": [{"atom": "Hf199", "isotope": "Hf-177", "isotropic": 41.6, "principal_values": [39.4, 41.0, 44.5]}, {"atom": "Mo1", "isotope": "Mo-95", "isotropic": 18.4, "principal_values": [7.2, 18.9, 29.2]}, {"atom": "Mo6", "isotope": "Mo-95", "isotropic": 17.2, "principal_values": [6.6, 16.7, 28.3]}, {"atom": "Mo12", "isotope": "Mo-95", "isotropic": 8.3, "principal_values": [1.5, 8.9, 14.6]}], "localised_orbitals": [{"eV": 0.63, "spin": "up", "filling": 1.0, "share_on_the_near_atoms": 0.74, "largest_shares": {"Mo38": 0.08, "Hf199": 0.08, "Mo23": 0.08, "Mo48": 0.08}}, {"eV": 1.23, "spin": "down", "filling": 0.0, "share_on_the_near_atoms": 0.79, "largest_shares": {"Mo1": 0.13, "Mo6": 0.13, "Hf199": 0.09, "Mo12": 0.06}}], "included_correction_for_periodic_images_eV": 0.03, "near_atoms_angstrom": {"Hf199": [0.01, 0.03, -0.02], "S13": [0.01, -1.88, 1.57], "S15": [-1.67, 0.99, 1.52], "S14": [0.01, -1.91, -1.57], "S27": [1.67, 1.02, 1.57], "S16": [-1.67, 1.05, -1.58], "S28": [1.7, 1.05, -1.56], "Mo12": [-1.6, -2.75, 0.0], "Mo23": [1.61, -2.75, 0.02], "Mo48": [-3.21, 0.06, -0.03], "Mo38": [3.22, 0.08, 0.02], "Mo1": [-1.63, 2.83, 0.02], "Mo6": [1.64, 2.84, 0.03], "S25": [3.16, -1.76, -1.5], "S24": [3.18, -1.77, 1.54], "S3": [0.0, 3.7, -1.49], "S2": [-0.01, 3.68, 1.55]}}, "change of HSE06's formation energy in a cell of twice the area, eV": -0.05}, {"charge": "−2", "formation_energy_eV": {"HSE06": 1.3, "HISS": 1.43, "r²SCAN": 1.05}, "in_HSE06": {"net_spin_moment_mu_B": 0, "atoms": [{"atom": "Hf199", "bonds_angstrom": {"S15": 2.467, "S14": 2.487, "S28": 2.488, "S13": 2.495, "S27": 2.496, "S16": 2.5}, "iao_charge": 0.31}], "new_bonds_angstrom": {"S13–Hf199": 2.49, "S14–Hf199": 2.49, "S15–Hf199": 2.47, "S16–Hf199": 2.5, "S27–Hf199": 2.5, "S28–Hf199": 2.49}, "largest_move_of_a_host_atom_angstrom": {"within 5 Å": 0.28, "beyond": 0.39}, "localised_orbitals": [{"eV": 1.11, "spin": "both", "filling": 1.0, "share_on_the_near_atoms": 0.78, "largest_shares": {"Hf199": 0.09, "Mo1": 0.09, "Mo6": 0.08, "Mo12": 0.07}}], "included_correction_for_periodic_images_eV": 0.13, "near_atoms_angstrom": {"Hf199": [0.01, 0.1, -0.05], "S13": [0.01, -1.82, 1.55], "S14": [0.0, -1.84, -1.6], "S15": [-1.65, 1.02, 1.53], "S27": [1.66, 1.06, 1.57], "S16": [-1.67, 1.09, -1.61], "S28": [1.68, 1.09, -1.6], "Mo12": [-1.6, -2.7, -0.01], "Mo23": [1.6, -2.69, 0.0], "Mo48": [-3.2, 0.1, -0.05], "Mo38": [3.22, 0.12, 0.0], "Mo1": [-1.61, 2.87, 0.02], "Mo6": [1.62, 2.89, 0.01], "S25": [3.16, -1.72, -1.52], "S24": [3.17, -1.72, 1.52], "S2": [0.0, 3.74, 1.54], "S3": [0.0, 3.76, -1.51]}}, "change of HSE06's formation energy in a cell of twice the area, eV": -0.09}], "to_add_to_HSE06's_formation_energies_eV": {"with Mo from monolayer MoS₂ that is in equilibrium with the element S": -2.9}, "HSE06's levels beyond that range, without the electronic search, eV": {"+2/+1": -0.45}, "charges_tried_and_not_held": {"r²SCAN": {"+4": "a hole lay in the stack's own filled states, wholly or in part", "+3": "the charge or a change of bonds went elsewhere in the stack", "+2": "a hole lay in the stack's own filled states, wholly or in part", "−3": "an electron lay in the stack's own empty states, wholly or in part", "−4": "an electron lay in the stack's own empty states, wholly or in part"}}, "agreement_of_the_functionals": {"formation_energies_of_one_sign": "4 of 4"}, "run_times": ["r²SCAN relaxation in our DFT code (198 atoms): 98 s on 16 vCPUs (AMD EPYC).", "search of the defect's forms with the learned potential PET-MAD, 2 runs (198 atoms): 119 to 137 s each on 16 vCPUs (AMD EPYC).", "r²SCAN single point with a search for lower states in our DFT code (198 atoms): 454 s on 16 vCPUs (AMD EPYC).", "r²SCAN rough single points on the proposed forms in our DFT code, 2 runs (198 atoms): 106 to 107 s each on 16 vCPUs (AMD EPYC 9755, Intel Xeon 6975P-C).", "r²SCAN relaxation in our DFT code, 18 runs (198 atoms): 14 to 63 s each on one H100.", "relaxations with a learned potential, and not DFT, 8 runs (198 atoms): 4 to 13 s each on one shared H100.", "r²SCAN single point with a search for lower states in our DFT code, 4 runs (198 atoms): 23 to 36 s each on one H100.", "HSE06 relaxation in our DFT code (198 atoms): 648 s on 16 vCPUs (AMD EPYC).", "HSE06 single point with a search for lower states in our DFT code (198 atoms): 58 s on one H200.", "HSE06 relaxation in our DFT code, 10 runs (198 to 396 atoms): 22 to 160 s each on one H100.", "HSE06 single point with a search for lower states in our DFT code, 10 runs (198 atoms): 59 to 280 s each on one H100.", "HISS single point with a search for lower states in our DFT code, 5 runs (198 atoms): 92 to 329 s each on one H100.", "TASK single point with a search for lower states in our DFT code, 4 runs (198 atoms): 23 to 58 s each on one H100.", "TASK single point with a search for lower states in our DFT code (198 atoms): 451 s on 16 vCPUs (AMD EPYC).", "HSE06 relaxation in our DFT code (396 atoms): 50 s on one H200."]}